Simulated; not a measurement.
{"formula": "CaZnGa", "space_group": "Pnma", "property": "relaxed structure and formation energy", "method": {"name": "r²SCAN", "program": "dft", "known_error": "On alloys and other crystals with few anions or none in our tests, it missed measured formation enthalpies by 0.05 eV per atom and volumes by 1.5% on average. Its competing phases and elements may have used any of our builds. Put on one zero, their energies agreed within 0.13 meV per atom in nine of ten, but about one magnetic run in fifty ended in another state."}, "notes": ["A learned potential took the relaxation's first steps, and DFT finished it. No distortion of lower symmetry was looked for, except any that an order of spins or orbitals brings, so the crystal may be unstable against one.", "The hull is built from a list of measured and predicted phases of these elements, in the same method. Most of those were relaxed by a learned potential and then loosely by DFT, which in a few left the potential's cell as it was.", "The states at the Fermi level are averaged over about 0.1 eV.", "The formation energy is relative to fcc Ca, hcp Zn and α-Ga."], "structure": {"cell": {"a": 7.24, "b": 4.447, "c": 7.708}, "sites": [["Ca", "4c", 0.0005, 0.25, 0.2084], ["Zn", "4c", 0.3061, 0.25, 0.9165], ["Ga", "4c", 0.1974, 0.25, 0.5869]], "relaxed_in": "r²SCAN", "before_relaxation": {"source": "a calculated one from the Open Quantum Materials Database", "space_group": "Pnma", "cell": {"a": 7.275, "b": 4.493, "c": 7.774}, "sites": [["Ca", "4c", 0.0004, 0.25, 0.2074], ["Zn", "4c", 0.3055, 0.25, 0.9165], ["Ga", "4c", 0.1975, 0.25, 0.5874]]}}, "values": {"formation_energy_eV_per_atom": -0.485, "energy_above_hull_meV_per_atom": 5, "cohesive_energy_eV_per_atom": 2.62, "band_gap_eV": 0.0, "states_at_fermi_level_per_eV_per_atom": 0.45, "unenhanced_sommerfeld_coefficient_mJ_per_K2_per_mol_of_atoms": 1.06, "density_g_per_cm3": 4.69, "volume_Å3_per_atom": 20.68, "magnetic_order": "none", "dimensions_of_bonding": 3, "is_polar": false, "nearest_neighbours_Å": {"Zn–Ga": 2.58, "Ca–Zn": 3.08}, "neighbours": {"Ca": "6 Zn at 3.08 to 3.29 Å, 6 Ga at 3.08 to 3.26 Å and 2 Ca at 3.68 Å", "Zn": "4 Ga (2 at 2.58, 1 at 2.66 and 1 at 2.83 Å) and 6 Ca at 3.08 to 3.29 Å", "Ga": "4 Zn (2 at 2.58, 1 at 2.66 and 1 at 2.83 Å) and 6 Ca at 3.08 to 3.26 Å"}, "shortest_distances_of_other_pairs_Å": {"Zn–Zn": 3.81, "Ga–Ga": 3.86}, "lowest_mixture_of_other_formulas": [{"formula": "Ca4Zn3Ga5", "space_group": "Pm", "share_of_atoms": 0.667, "formation_energy_eV_per_atom": -0.516, "structure_is_by_analogy": true}, {"formula": "Ca2Zn3Ga", "space_group": "Cm", "share_of_atoms": 0.333, "formation_energy_eV_per_atom": -0.406, "structure_is_from": "the Materials Project"}], "energy_above_that_mixture_meV_per_atom": -6}, "notes_on_the_results": {"notes": ["The crystal lies 5 meV per atom above another structure of this formula, one from our own calculations in space group Imm2. That structure has a formation energy of −0.490 eV per atom and 20.7 Å³ per atom, and is listed with 6 atoms in its primitive cell. On its own mesh of k-points, that structure's gap is zero in r²SCAN.", "The relaxed crystal is itself among the listed phases, one from OQMD.", "No lower state came from starting with parallel or opposed spins."]}, "run_times": {"relaxation_and_ground_state": ["The learned potential PET-MAD, first guess at the structure, which DFT may not use (12 atoms): 16 s on 4 vCPUs (AMD EPYC).", "r²SCAN single point, 8 runs (12 atoms): from 12 s (45 k-points, spin-polarised) to 41 s (144 k-points, spin-polarised, light settings) on 4 vCPUs (AMD EPYC), summing to 3.2 min.", "r²SCAN single point, 4 runs: from 7 s (12 atoms, 144 k-points, spin-polarised, light settings) to 19 s (24 atoms, 80 k-points, spin-polarised, light settings) on 16 vCPUs (AMD EPYC), summing to 53 s.", "r²SCAN relaxation, 2 runs (12 atoms): 12 s (160 k-points, 6 steps) and 20 s (360 k-points, 5 steps) on 16 vCPUs (AMD EPYC).", "r²SCAN single point with band energies (12 atoms, 200 k-points, bands at 176 k-points): 13 s on 16 vCPUs (AMD EPYC).", "Together these used 40 vCPU-minutes."]}}